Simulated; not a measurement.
{"formula": "Ti5CN4", "space_group": "Immm", "property": "Bader charges", "method": {"name": "r²SCAN, with Bader's analysis of the density", "program": "our DFT code", "known_error": "In our tests on over 100 crystals, our DFT code's and VASP's mean charges of an element differed by 0.01 e in the median, and by about 0.3 e at most, in perchlorates, where our DFT code's match a calculation with all the electrons."}, "notes": ["A Bader charge is not an oxidation state: in a salt it's usually smaller, and in an alloy it also counts how the atoms share the space.", "Our own script averages the atoms' charges, and gives any maximum of the density on a bond between two like atoms of a non-metal or metalloid to those atoms.", "Electrons between the atoms, as in an electride, count as an atom's unless the density has a maximum there."], "structure": {"cell": {"a": 3.005, "b": 4.25, "c": 15.032}, "sites": [["Ti", "2a", 0, 0, 0], ["Ti", "4i", 0, 0, 0.1999], ["Ti", "4i", 0, 0, 0.4009], ["C", "2d", 0.5, 0, 0.5], ["N", "4j", 0.5, 0, 0.1008], ["N", "4j", 0.5, 0, 0.2987]], "relaxed_in": "r²SCAN", "starting_structure": "a calculated one from the Alexandria database"}, "values": {"mean_charges_e": {"Ti": 1.84, "C": -1.94, "N": -1.81}, "mean_basin_volumes_Å3": {"Ti": 7.7, "C": 12.1, "N": 11.4}}, "ground_state": {"method": "r²SCAN", "program": "our DFT code", "energy_above_hull_meV_per_atom": 7, "magnetic_order": "none"}, "run_times": {"this_property": ["Our DFT code, r²SCAN single point with Bader charges (10 atoms, 960 k-points): 26 s on 4 vCPUs (AMD EPYC)."]}}